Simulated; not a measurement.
{"formula": "La3SbO7", "space_group": "P-1", "property": "band gap under pressure", "method": {"name": "r²SCAN, from cells of slightly less and more volume with the shape and atoms relaxed, at 0 K", "program": "dft", "known_error": "In our tests of r²SCAN on nine mostly stiff crystals without moments, the gap's dE/d ln V was on average 1.0 eV from the measured one and its dE/dP 7 meV per GPa, though a soft crystal's error per GPa can be many times that."}, "notes": ["The slopes leave out spin–orbit coupling, which can change them.", "The remaining notes are on the crystal's structure and ground state.", "The gap in r²SCAN is typically 20 to 30% too narrow, by our tests."], "caution": "Some of these results are doubtful; see the notes after them.", "structure": {"cell": {"a": 6.716, "b": 6.735, "c": 7.866, "alpha": 73.1, "beta": 89.93, "gamma": 82.54}, "sites": [["La", "2i", 0.2527, 0.484, 0.3815], ["La", "2i", 0.2583, 0.4741, 0.8801], ["La", "2i", 0.4622, 0.9958, 0.2522], ["Sb", "1a", 0, 0, 0], ["Sb", "1b", 0, 0, 0.5], ["O", "2i", 0.0738, 0.6861, 0.602], ["O", "2i", 0.0756, 0.6904, 0.0525], ["O", "2i", 0.0799, 0.9506, 0.263], ["O", "2i", 0.2775, 0.0616, 0.5136], ["O", "2i", 0.2793, 0.0614, 0.9566], ["O", "2i", 0.4346, 0.3594, 0.1646], ["O", "2i", 0.4469, 0.3659, 0.6551]], "relaxed_in": "r²SCAN", "starting_structure": "a guess, made by putting other elements into another crystal's structure, and relaxing or resizing it with learned potentials"}, "values": {"gap_slope_with_pressure_meV_per_GPa": 38.4, "gap_slope_with_log_volume_eV": -5.43, "least_direct_gap_slope_with_log_volume_eV": null, "hydrostatic_bulk_modulus_GPa": 141}, "ground_state": {"method": "r²SCAN", "program": "dft", "energy_above_hull_meV_per_atom": 16, "band_gap_eV": 3.81, "band_gap_with_spin_orbit_eV": 3.81, "magnetic_order": "none"}, "notes_on_the_results": {"notes": ["With 2% less and more volume (steps of 0.02 in ln V), and the shape and atoms relaxed, the pressure changes by +2.96 and −2.70 GPa, which is a bulk modulus of 141 GPa. Each 1% of volume changes a by 0.29%, b by 0.40% and c by 0.28%, and the angles too.", "The r²SCAN gap changes by +103 meV when squeezed and by −114 meV when stretched, so dE/d ln V is −5.43 eV and dE/dP is 38.4 meV per GPa.", "The least direct gap changes by +112 meV when squeezed and by −127 meV when stretched. Those make no single slope. The squeezed side alone gives a dE/d ln V of −5.58 eV and the stretched side −6.37, and neither counts as a result.", "The remaining notes are on the crystal's structure and ground state.", "The crystal lies 16 meV per atom above another structure of this formula, one from the Materials Project in space group Cmcm."]}, "run_times": {"this_property": ["r²SCAN relaxation in a fixed cell, 9 runs (22 atoms, 120 k-points): from 25 s to 1.7 min (both of those: 5 steps) on 16 vCPUs, summing to 9.8 min.", "r²SCAN single point with band energies, 3 runs (22 atoms, 36 k-points, bands at 83 k-points): 27 to 42 s each on 16 vCPUs (Intel Xeon), summing to 98 s.", "Together these used 3.0 vCPU-hours."]}}